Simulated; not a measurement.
{"formula": "BiTeO4", "space_group": "C2", "property": "Pockels effect", "method": {"name": "r²SCAN perturbation theory for χ⁽²⁾, the Raman tensors, the Born charges and the vibrations at Γ, in a clamped cell at 0 K and at low optical frequency", "program": "The DFT code, with our own scripts for combining those by Veithen, Gonze and Ghosez's formula", "known_error": "In our tests on ten bulk crystals with gaps over 1.5 eV in r²SCAN, a main entry was typically 16% from the measured one and 0.6 to 1.3 times it, but three or four times off against films of AlN and GaN, and other entries were rougher."}, "notes": ["r is in Voigt's notation, with x along a, y along b and z normal to both. Symmetry gives the entries that aren't listed, and all change sign in the inverted crystal.", "Each largest value is over all polarisations of the light and directions of the field. The field's sense, which isn't given, is the one that makes r positive, and its parts' signs follow that.", "A field E changes the refractive index n by −n³rE/2.", "The electrons' and the ions' parts are given for the six largest entries only.", "Where a cation has a lone pair, as Pb, Bi and Sn can, r²SCAN can greatly overstate the polar distortion, as it did in PbTiO₃ and Sn₂P₂S₆.", "The tests that give the known error had no compound of Bi.", "The values leave out spin–orbit coupling.", "The remaining notes are on the crystal's structure and ground state.", "With spin–orbit coupling a gap in r²SCAN is usually too narrow, so it needn't be nearer the real one than the gap without."], "structure": {"cell": {"a": 12.788, "b": 5.608, "c": 10.306, "beta": 114.56}, "sites": [["Bi", "2a", 0, 0, 0], ["Bi", "2b", 0, 0.0673, 0.5], ["Bi", "4c", 0.2251, 0.5085, 0.0986], ["Te", "4c", -0.0006, 0.552, 0.2493], ["Te", "4c", 0.2328, 0.6301, 0.6354], ["O", "4c", 0.0685, 0.767, 0.4058], ["O", "4c", 0.0784, 0.331, 0.9065], ["O", "4c", 0.1003, 0.6675, 0.1662], ["O", "4c", 0.0989, 0.3019, 0.3584], ["O", "4c", 0.1033, 0.7924, 0.874], ["O", "4c", 0.111, 0.4527, 0.6699], ["O", "4c", 0.1833, 0.9416, 0.6541], ["O", "4c", 0.1849, 0.148, 0.1585]], "relaxed_in": "r²SCAN", "starting_structure": "a calculated one from the Alexandria database"}, "values": {"largest_r_pm_per_V": 10.3, "largest_n3r_pm_per_V": 124, "largest_n3r_over_the_permittivity_along_the_field_pm_per_V": 3.14, "of_the_largest_r": {"light_polarised": "at θ = 78° from z and φ = 132° from x", "field": "at θ = 89° from z and φ = −25° from x", "electrons_part_pm_per_V": 0.42, "ions_part_pm_per_V": 9.89, "clamped_permittivity_along_the_field": 55.7, "vibrations_that_give_most": [{"frequency_cm-1": 55, "part_pm_per_V": 4.63, "kinetic_energy": "68% on Bi and 25% on Te"}]}, "of_the_largest_n3r_over_the_permittivity": {"light_polarised": "at θ = 74° from z and φ = 131° from x", "field": "at θ = 60° from z and φ = 127° from x", "refractive_index": 2.278, "r_pm_per_V": 7.89, "electrons_part_pm_per_V": 0.47, "ions_part_pm_per_V": 7.42, "clamped_permittivity_along_the_field": 29.7, "vibrations_that_give_most": [{"frequency_cm-1": 55, "part_pm_per_V": 2.23, "kinetic_energy": "68% on Bi and 25% on Te"}, {"frequency_cm-1": 119, "part_pm_per_V": 1.32, "kinetic_energy": "49% on Bi, 33% on O and 18% on Te"}]}, "r_pm_per_V": {"r61": -8.99, "r22": -5.46, "r32": -3.42, "r12": -2.79, "r41": 2.65, "r43": -1.79, "r63": -0.68, "r52": 0.34}, "electrons_parts_pm_per_V": {"r61": -0.3, "r22": -0.22, "r32": -0.15, "r12": -0.27, "r41": 0.16, "r43": -0.15}, "ions_parts_pm_per_V": {"r61": -8.7, "r22": -5.24, "r32": -3.27, "r12": -2.52, "r41": 2.49, "r43": -1.64}, "refractive_indices_for_light_polarised": {"along b": 2.238, "along c": 2.265, "at θ = 66° from z and φ = 0° from x": 2.405}}, "ground_state": {"method": "r²SCAN", "program": "dft", "energy_above_hull_meV_per_atom": 0, "magnetic_order": "none"}, "notes_on_the_results": {"notes": ["The electrons' response keeps r²SCAN's own gap, which is about 3.3 eV on its k-mesh, though a mesh can miss the band edges. The cell is clamped, as above its acoustic resonances, so the part that a piezoelectric strain adds is left out.", "The product n³r is largest for about the same light and field as r.", "The remaining notes are on the crystal's structure and ground state.", "Without spin–orbit coupling, a wide gap in r²SCAN of an oxide of Bi is typically within about 10% of the measured edge of absorption."]}, "run_times": {"this_property": ["r²SCAN DFPT Raman tensors and χ⁽²⁾ with their ground state (24 atoms, 18 k-points, 32-point k-mesh for the density and further k-points of its own for the field's response): 5.1 min on 16 vCPUs (AMD EPYC).", "r²SCAN DFPT Γ-point phonons, permittivity and Born charges with their ground state (24 atoms, 30 k-points, further k-points of its own for the field's response): 97 s on 16 vCPUs (AMD EPYC).", "Together these used 1.8 vCPU-hours."]}}